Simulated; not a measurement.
{"formula": "Pb2V3O9", "space_group": "Cc", "property": "orbital make-up of the electronic states", "method": {"name": "r²SCAN+U (U = 1 eV on V), with Löwdin's projections of the states", "program": "our DFT code", "known_error": "In our tests on eleven compounds of Cr to Ni, VASP's U, which acts on other orbitals than our DFT code's, gave the d states 1 to 9 points more of the valence edge, in one made the lowest empty state another band's, and moved the d states' centre up by up to 0.4 eV and the anion's p down by up to 0.6 in the five where those were compared, while another choice of orbitals often changes a share by 10 to 60% of itself."}, "notes": ["Our DFT code projects the states on free atoms' orbitals, made orthogonal by Löwdin's method, and our own script averages over energy, so counts and shares are approximate.", "A shell's centre is the mean energy of the middle 80% of its filled states, over all its element's atoms, and its marks are the means around their 10% and 90% points. Its count includes its share of the bonds, so a formally empty shell has one too.", "What a shell has below the lowest energy that is counted, as in the 2s bands of N, O and F, is left out, so its count can be short.", "Energies are from the valence-band top, and states are counted down to −12 eV, or −17 for Pb 6s. A shell may have gaps between its marks, so its centre is a mean and needn't be a level. Weight in a distant band can pull a mark far out, and the centre too.", "The U lowers the filled states of the shell that it acts on and raises the empty ones, so these figures depend on its size.", "The shares of the highest filled and the lowest empty state are means over any states that are degenerate with them. Those within 0.3 eV can differ, since a flatter band nearby can outweigh that state.", "The rest of the states lies in shells that aren't named, such as most elements' outer s, or in no orbital, as between the atoms. Most metals' empty p shells aren't projected on, so their neighbours' counts and shares take in part of that weight.", "These states are calculated without spin–orbit coupling, which would split Pb 6p.", "The remaining notes are on the crystal's structure and ground state.", "r²SCAN+U can choose the wrong magnetic order, or give one to a crystal that really has none.", "A U can give moments to a compound with one d electron that really has none, as it does the metal SrVO₃, and VO₂, whose ions really pair."], "caution": "The crystal's structure or ground state is in some doubt; see the notes after the results.", "values": {"filled_shells": {"Pb 6s": {"electrons_per_atom": 1.9, "centre_eV": -6.22, "lower_mark_eV": -7.9, "upper_mark_eV": -1.7}, "Pb 6p": {"electrons_per_atom": 0.8, "centre_eV": -4.3, "lower_mark_eV": -5.4, "upper_mark_eV": -2.2}, "V 3d": {"electrons_per_atom": 2.9, "centre_eV": -4.13, "lower_mark_eV": -5.5, "upper_mark_eV": -1.4}, "O 2p": {"electrons_per_atom": 4.8, "centre_eV": -3.46, "lower_mark_eV": -5.4, "upper_mark_eV": -1.8}}, "shares_within_0.3_eV_of_the_valence_band_top_percent": {"V 3d": 70, "O 2p": 25, "Pb 6p": 2, "Pb 6s": 1, "the rest": 2}, "shares_within_0.3_eV_of_the_conduction_band_bottom_percent": {"V 3d": 77, "O 2p": 18, "Pb 6p": 2, "the rest": 3}, "shares_of_the_highest_filled_state_percent": {"V 3d": 66, "O 2p": 30, "Pb 6s": 2, "Pb 6p": 1, "the rest": 2}, "shares_of_the_lowest_empty_state_percent": {"V 3d": 80, "O 2p": 15, "Pb 6p": 2, "the rest": 2}}, "structure": {"cell": {"a": 7.636, "b": 16.373, "c": 7.039, "beta": 119.46}, "sites": [["Pb", "4a", 0.0112, 0.0473, 0.0304], ["Pb", "4a", 0, 0.3795, 0.5], ["V", "4a", 0.0477, 0.4197, 0.0172], ["V", "4a", 0.3284, 0.2554, 0.2998], ["V", "4a", 0.537, 0.3388, 1.0073], ["O", "4a", 0.1499, 0.0974, 0.7269], ["O", "4a", 0.2064, 0.4789, 0.9799], ["O", "4a", 0.1873, 0.3613, 0.2534], ["O", "4a", 0.2067, 0.2203, 0.4773], ["O", "4a", 0.3786, 0.275, 0.0497], ["O", "4a", 0.3898, 0.0179, 0.5479], ["O", "4a", 0.4067, 0.1412, 0.2843], ["O", "4a", 0.4166, 0.4003, 0.7841], ["O", "4a", 0.5408, 0.2868, 0.5082]], "relaxed_in": "r²SCAN+U (U = 1 eV on V)", "starting_structure": "a measured one from the Crystallography Open Database"}, "ground_state": {"method": "r²SCAN+U", "program": "our DFT code", "energy_above_hull_meV_per_atom": 5, "magnetic_order": "antiferromagnetic"}, "notes_on_the_results": {"notes": ["The remaining notes are on the crystal's structure and ground state.", "The electrons with a U may settle in several states, and this is the lowest that a search found in this cell."]}, "run_times": {"this_property": ["Our DFT code, r²SCAN+U single point with density of states (56 atoms, 36 k-points, 280-point k-mesh for the density of states, spin-polarised): 28 min on 16 vCPUs (AMD EPYC)."]}}